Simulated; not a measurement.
{"formula": "TaRuSi", "space_group": "P-62m", "property": "orbital make-up of the electronic states", "method": {"name": "r²SCAN, with Löwdin's projections of the states", "program": "our DFT code", "known_error": "In our tests on 61 crystals, our DFT code and VASP agreed within 0.05 eV on a centre and 1 point on a share nine times in ten, but another choice of orbitals often changes a share by 10 to 60% of itself, and typically moves a centre by 0.1 eV, or by 0.3 for an early metal's d and 0.7 for a metal's p."}, "notes": ["Our DFT code projects the states on free atoms' orbitals, made orthogonal by Löwdin's method, and our own script averages over energy, so counts and shares are approximate.", "A shell's centre is the mean energy of the middle 80% of its filled states, over all its element's atoms, and its marks are the means around their 10% and 90% points. Its count includes its share of the bonds, so a formally empty shell has one too.", "Energies are from the Fermi level, and states are counted down to −12 eV, or −17 for Ta 5d and Si 3p. A shell may have gaps between its marks, so its centre is a mean and needn't be a level. Weight in a distant band can pull a mark far out, and the centre too.", "Densities of states are of both spins, and are converged to about 5%, except beside narrow peaks and in dips. Those at the Fermi level are averaged over about 0.1 eV, so beside a steep edge they take in its tail.", "The rest of the states lies in shells that aren't named, such as most elements' outer s, or in no orbital, as between the atoms. Most metals' empty p shells aren't projected on, so their neighbours' counts and shares take in part of that weight.", "These states are calculated without spin–orbit coupling, which would split Ta 5d."], "caution": "The crystal's structure or ground state is in some doubt; see the notes after the results.", "structure": {"cell": {"a": 6.332, "c": 3.777}, "sites": [["Ta", "3f", 0.4231, 0, 0], ["Ru", "3g", 0.7516, 0, 0.5], ["Si", "1a", 0, 0, 0], ["Si", "2d", "1/3", "2/3", 0.5]], "relaxed_in": "r²SCAN", "starting_structure": "a calculated one from the Alexandria database"}, "values": {"filled_shells": {"Ta 5d": {"electrons_per_atom": 4.0, "centre_eV": -3.1, "lower_mark_eV": -6.9, "upper_mark_eV": -0.7}, "Ru 4d": {"electrons_per_atom": 7.4, "centre_eV": -3.14, "lower_mark_eV": -5.9, "upper_mark_eV": -1.0}, "Si 3p": {"electrons_per_atom": 2.9, "centre_eV": -4.33, "lower_mark_eV": -6.6, "upper_mark_eV": -1.5}}, "states_at_the_fermi_level_per_eV_per_atom": 0.72, "mean_states_per_eV_per_atom_in_ranges_from_the_fermi_level": {"−1.5 to 0 eV": 0.57, "−0.3 to 0 eV": 0.59, "0 to 0.3 eV": 0.48, "0 to 1.5 eV": 0.65}, "shares_at_the_fermi_level_percent": {"Ta 5d": 49, "Ru 4d": 37, "Si 3p": 8, "the rest": 6}, "states_at_the_fermi_level_per_eV_per_atom_of_its_element": {"Ta 5d": 1.05, "Ru 4d": 0.8, "Si 3p": 0.17}}, "ground_state": {"method": "r²SCAN", "program": "our DFT code", "energy_above_hull_meV_per_atom": 31, "magnetic_order": "none"}, "notes_on_the_results": {"notes": ["Within 1.5 eV of the Fermi level the density of states, per eV and atom and averaged over about 0.1 eV, is highest (1.14) at the lower end of that range. Within 1.5 eV of the Fermi level it is lowest (0.28) at +0.30 eV.", "The remaining notes are on the crystal's structure and ground state.", "The crystal lies 31 meV per atom above another structure of this formula, one built by analogy with a form of TaFeSi, in space group Pnma."]}, "run_times": {"this_property": ["Our DFT code, r²SCAN single point with density of states (9 atoms, 490 k-points, 2,448-point k-mesh for the density of states): 1.7 min on 4 vCPUs (Intel Xeon)."]}}